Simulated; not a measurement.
{"formula": "BaNi2Cu3", "space_group": "Cmcm", "property": "orbital make-up of the electronic states", "method": {"name": "r²SCAN, with Löwdin's projections of the states", "program": "our DFT code", "known_error": "In our tests on 61 crystals, our DFT code and VASP agreed within 0.05 eV on a centre and 1 point on a share nine times in ten, but another choice of orbitals often changes a share by 10 to 60% of itself, and typically moves a centre by 0.1 eV, or by 0.3 for an early metal's d and 0.7 for a metal's p."}, "notes": ["Our DFT code projects the states on free atoms' orbitals, made orthogonal by Löwdin's method, and our own script averages over energy, so counts and shares are approximate.", "A shell's centre is the mean energy of the middle 80% of its filled states, over all its element's atoms, and its marks are the means around their 10% and 90% points. Its count includes its share of the bonds, so a formally empty shell has one too.", "Energies are from the Fermi level, and states are counted down to −12 eV, or −17 for Ba 5p. A shell may have gaps between its marks, so its centre is a mean and needn't be a level. Weight in a distant band can pull a mark far out, and the centre too.", "Densities of states are of both spins, and are converged to about 5%, except beside narrow peaks and in dips. Those at the Fermi level are averaged over about 0.1 eV, so beside a steep edge they take in its tail.", "The rest of the states lies in shells that aren't named, such as most elements' outer s, or in no orbital, as between the atoms. Most metals' empty p shells aren't projected on, so their neighbours' counts and shares take in part of that weight.", "The empty d shell of Ba is projected on for the shares, and not for the counts.", "The d shell of Ba is wide enough to take in part of the neighbours' states, so its weight at the Fermi level can be too high.", "These states are calculated without spin–orbit coupling, which would split Ba 5p."], "structure": {"cell": {"a": 10.158, "b": 7.944, "c": 4.898}, "sites": [["Ba", "4c", 0, 0.17, 0.25], ["Ni", "8e", 0.2998, 0, 0], ["Cu", "4c", 0, 0.5706, 0.25], ["Cu", "8g", 0.2059, 0.7633, 0.25]], "relaxed_in": "r²SCAN", "starting_structure": "a calculated one from the Alexandria database"}, "values": {"filled_shells": {"Ba 5p": {"electrons_per_atom": 6.0, "centre_eV": -13.62, "lower_mark_eV": -14.1, "upper_mark_eV": -12.8}, "Ni 3d": {"electrons_per_atom": 9.0, "centre_eV": -1.47, "lower_mark_eV": -3.4, "upper_mark_eV": -0.4}, "Cu 3d": {"electrons_per_atom": 9.8, "centre_eV": -2.92, "lower_mark_eV": -3.9, "upper_mark_eV": -1.6}}, "states_at_the_fermi_level_per_eV_per_atom": 0.72, "mean_states_per_eV_per_atom_in_ranges_from_the_fermi_level": {"−1.5 to 0 eV": 1.56, "−0.3 to 0 eV": 0.79, "0 to 0.3 eV": 0.53, "0 to 1.5 eV": 0.47}, "shares_at_the_fermi_level_percent": {"Ni 3d": 52, "Cu 3d": 13, "Ba 5d": 12, "the rest": 22}, "states_at_the_fermi_level_per_eV_per_atom_of_its_element": {"Ba 5d": 0.53, "Ni 3d": 1.11, "Cu 3d": 0.19}}, "ground_state": {"method": "r²SCAN", "program": "our DFT code", "energy_above_hull_meV_per_atom": 34, "magnetic_order": "none"}, "notes_on_the_results": {"notes": ["Within 1.5 eV of the Fermi level the density of states, per eV and atom and averaged over about 0.1 eV, is highest (2.20) at −0.85 eV. Within 1.5 eV of the Fermi level it is lowest (0.28) at +0.40 eV."]}, "run_times": {"this_property": ["Our DFT code, r²SCAN single point with density of states, 2 runs (12 atoms, 252 k-points, 1,694-point k-mesh for the density of states): 37 to 42 s each on 16 vCPUs (AMD EPYC).", "Of these, the runs added for the analysis of the shells (methods run: r²SCAN) used 11 vCPU-minutes.", "Of these, the runs added for the analysis of the Fermi level (methods run: r²SCAN) used 9.9 vCPU-minutes.", "A calculation may also rest on runs that weren't added for it."]}}